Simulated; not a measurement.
{"formula": "CdIn4P4Se", "space_group": "R3m", "property": "point defect", "of": {"defect": "In vacancy", "site": ["In", "3a", 0, 0, 0.5945]}, "method": {"name": "HSE06 supercell at one k-point, with the atoms held where r²SCAN+rVV10 left them after a search in PBEsol, and corrected for its size", "program": "VASP 6.6.1, with our DFT code for the band gap and the permittivities, and pydefect 0.10.1 for the correction", "known_error": "This sort of defect wasn't checked systematically, but donors' levels deeper than 0.1 eV were 0.3 eV from measured ones on average, and anion vacancies' 0.5 eV; it binds localised holes less deeply than our study in r²SCAN, by up to 2 eV in the widest gaps."}, "notes": ["Charges from +1 to −3 were calculated, in a supercell of 70 atoms whose images lie 11.1 Å apart. There, at one mean-value k-point, away from Γ, VASP relaxed 30 defect structures with PBEsol, and then, with r²SCAN+rVV10, the best at each charge that the defect held. A relaxation stops, often at its first step in the second functional, once it is predicted to gain under 4 meV more in the first or 8 meV in the second, and that gain is counted. One that runs out of steps may have up to 50 meV left. The size correction (after Kumagai and Oba) uses a static permittivity of 12.1 to 12.2 by axis. Of three sites it is on the one that is lowest at a charge of −3, by 0.44 and 0.95 eV in PBEsol. Its other charges were started only there, and on another site its levels may differ. Of the four sites that In has, only three were calculated.", "VASP then ran HSE06 on six of the defect's structures and on the perfect cell, with the atoms held. Those are the states that were stable in r²SCAN or might become so, and the hybrid hasn't tested any other charge. The valence-band top is the perfect cell's highest level, moved by r²SCAN's step from its k-point to the true top, and the gap of 1.2 eV is HSE06's by our DFT code.", "At a charge of −1 or above, the vacancy's holes can bond the anions around it in many ways. So further starting structures brought those anions together, or moved one towards the empty site. The most promising new structures, if any, were also relaxed in r²SCAN+rVV10, and count where it finds them clearly lower. A still lower one isn't ruled out."], "caution": "Some of these results are doubtful; see the notes after them.", "structure": {"cell": {"a": 4.178, "c": 51.618}, "sites": [["Cd", "3a", 0, 0, 0], ["In", "3a", 0, 0, 0.1957], ["In", "3a", 0, 0, 0.3977], ["In", "3a", 0, 0, 0.5945], ["In", "3a", 0, 0, 0.7967], ["P", "3a", 0, 0, 0.0484], ["P", "3a", 0, 0, 0.2455], ["P", "3a", 0, 0, 0.4475], ["P", "3a", 0, 0, 0.8464], ["Se", "3a", 0, 0, 0.645]], "relaxed_in": "r²SCAN+rVV10", "starting_structure": "a calculated one, made by putting other elements into a structure from the Materials Project or the Crystallography Open Database and relaxing it with the learned potential PET-OMat"}, "values": {"host_band_gap_eV": 1.25, "stable_charges": [1, -2, -3], "further_charges_may_be_stable": true, "transition_levels": [{"charges": "+1/-2", "above_valence_band_eV": 0.71, "below_conduction_band_eV": 0.54}, {"charges": "-2/-3", "above_valence_band_eV": 0.88, "below_conduction_band_eV": 0.37}]}, "ground_state": {"method": "r²SCAN+rVV10", "program": "our DFT code", "energy_above_hull_meV_per_atom": 11, "magnetic_order": "none"}, "notes_on_the_results": {"notes": ["As the Fermi level rises through the gap, the defect's charge goes from +1 to −2, then −3. (+1/−2) lies 0.71 eV above the valence-band top and 0.54 eV below the conduction-band bottom. It takes more than one electron at once (negative U), and there the charge 0 lies 0.22 eV higher and −1 lies 0.40 eV higher. (−2/−3) lies 0.88 eV above the valence-band top and 0.37 eV below the conduction-band bottom.", "Counting from the valence-band top, the study from r²SCAN+rVV10's energies, in the same gap, has (+1/−2) unsettled at 0.55 eV; (−2/−3) at 0.97 eV. That study's energy at a charge of −2 isn't plain r²SCAN's, whose self-interaction tends to spread a carrier. The trapped hole's energy is taken from its orbital, as calculated in the same structure without that carrier. Not all of that study's levels are settled.", "At a charge of −3, its 3 nearest P (at first 2.54 Å away) move about 0.3 Å inwards, and its nearest Se (at first 2.61 Å away) moves about 0.25 Å inwards. At a charge of −2, with one unpaired electron and 51% of the atoms' spin on one P, its 3 nearest P (at first 2.54 Å away) move by 0.1 to 0.3 Å inwards, and its nearest Se (at first 2.61 Å away) moves about 0.3 Å inwards. At a charge of +1, one P atom nearby moves 2.6 Å, into the empty site, and then has 2 P at 2.25 to 2.28 Å and 1 Se at 2.35 Å.", "With self-interaction taken out, the study in r²SCAN traps a hole 0.97 eV from the valence-band top, at a charge of −2. Methods can differ by half an eV or more on such a carrier, even on one structure.", "At a charge of +1 it has in effect become P on In's site beside a vacancy of P. No barrier to that change was calculated, so a plain vacancy may persist, with other levels. Only the nearest neighbours are listed, so longer bonds may be left out.", "The study in r²SCAN has these doubts, which the hybrid hasn't tested. With the Fermi level at the conduction-band bottom, Cd on In's site and a distant vacancy of Cd together cost 0.9 eV less, so there this vacancy may turn into such a pair.", "The remaining notes are on the crystal's structure and ground state.", "At its size, the gap in r²SCAN+rVV10 is typically 20 to 40% too narrow, by our tests, and can be under half the real one."]}, "run_times": {"this_property": ["Our DFT code, r²SCAN single point, 2 runs (10 atoms): 10 s (49 k-points) and 15 s (196 k-points) on 4 vCPUs.", "Our DFT code, r²SCAN single point with band energies, 2 runs (10 atoms, 121 k-points): 14 s (bands at 3 k-points) and 24 s (bands at 72 k-points) on 4 vCPUs (AMD EPYC).", "Our DFT code, HSE06 single point with band energies (10 atoms, 100 k-points, bands at 1 k-point): 2.1 min on 16 vCPUs (AMD EPYC).", "Our DFT code, r²SCAN single point with band energies (10 atoms, 100 k-points, bands at 4 k-points): 13 s on 4 vCPUs (AMD EPYC).", "Our DFT code, r²SCAN DFPT Γ-point phonons, permittivity and Born charges with their ground state (10 atoms, 121 k-points, 484-point k-mesh for the density and further k-points of its own for the field's response): 2.1 min on 16 vCPUs (AMD EPYC).", "pydefect, finite-size charge corrections, 43 runs: 2 to 5 s each on 4 vCPUs (AMD EPYC), summing to 1.9 min.", "Its runs, timed or not, include those on the perfect crystal, and the semilocal search for the defect's structures."]}}